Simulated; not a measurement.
{"formula": "CaBi2O4", "space_group": "Fdd2", "property": "Bader charges", "method": {"name": "r²SCAN, with Bader's analysis of the density", "program": "our DFT code", "known_error": "In our tests on over 100 crystals, our DFT code's and VASP's mean charges of an element differed by 0.01 e in the median, and by about 0.3 e at most, in perchlorates, where our DFT code's match a calculation with all the electrons."}, "notes": ["A Bader charge is not an oxidation state: in a salt it's usually smaller, and in an alloy it also counts how the atoms share the space.", "Our own script averages the atoms' charges, and gives any maximum of the density on a bond between two like atoms of a non-metal or metalloid to those atoms.", "The values leave out spin–orbit coupling.", "The remaining notes are on the crystal's structure and ground state.", "The gap in r²SCAN is typically 20 to 30% too narrow, by our tests.", "With spin–orbit coupling a gap in r²SCAN is usually too narrow, so it needn't be nearer the real one than the gap without."], "values": {"mean_charges_e": {"Ca": 1.59, "Bi": 1.81, "O": -1.3}, "mean_basin_volumes_Å3": {"Ca": 11.9, "Bi": 19.6, "O": 16.2}}, "structure": {"cell": {"a": 11.526, "b": 12.029, "c": 6.681}, "sites": [["Ca", "8a", 0, 0, 0], ["Bi", "16b", 0.0487, 0.2417, 0.7488], ["O", "16b", 0.1299, 0.1657, 0.4911], ["O", "16b", 0.1167, 0.4059, 0.2422]], "relaxed_in": "r²SCAN", "starting_structure": "a calculated one from the Alexandria database"}, "ground_state": {"method": "r²SCAN", "program": "our DFT code", "energy_above_hull_meV_per_atom": 135, "magnetic_order": "none"}, "notes_on_the_results": {"notes": ["The remaining notes are on the crystal's structure and ground state.", "The crystal lies 135 meV per atom above another structure of this formula, one from the Materials Project in space group C2/c."]}, "run_times": {"this_property": ["Our DFT code, r²SCAN single point with Bader charges (14 atoms, 180 k-points): 44 s on 4 vCPUs (Intel Xeon)."]}}